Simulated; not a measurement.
{"formula": "ScGaO3", "space_group": "R-3", "property": "Seebeck coefficient against doping and temperature", "of": {"carriers": "holes"}, "method": {"name": "Boltzmann equation at a constant relaxation time, on HSE06's bands with spin–orbit coupling, as our own script fitted them to its levels and r²SCAN's", "program": "The DFT code and BoltzTraP2 26.3.1", "known_error": "In our only tests with gaps over 1 eV in r²SCAN, on three oxides and TiCoSb, whose gaps reach 2.2 eV, it fell short of all 14 measured coefficients, typically by a third."}, "notes": ["BoltzTraP2 interpolated the bands from 342 k-points that symmetry leaves distinct, and misses further points near the edges by about 2 meV.", "Each mass is that of one parabolic band with as many holes and the same conductivity or Seebeck coefficient.", "The values without an axis are for grains of all orientations side by side.", "While one sign of carrier conducts, the coefficient depends on how the relaxation time changes with energy, and not on its length. The second set of values has scattering in proportion to the density of states, which in doped crystals missed measurements by more, nearly always falling short, and sometimes had the wrong sign.", "Doping only moves the Fermi level in the static crystal's bands, which is crude at 10²¹ per cm³. Phonon drag and polarons are left out, and whether the crystal can be so doped or so heated isn't calculated.", "The remaining notes are on the crystal's structure and ground state.", "The gap in r²SCAN is typically 20 to 30% too narrow, by our tests."], "caution": "Some of these results are doubtful; see the notes after them.", "structure": {"cell": {"a": 5.157, "c": 13.856}, "sites": [["Sc", "6c", 0, 0, 0.141], ["Ga", "6c", 0, 0, 0.3519], ["O", "18f", 0.0158, 0.3099, 0.2529]], "relaxed_in": "r²SCAN", "starting_structure": "a calculated one from the Alexandria database"}, "values": {"net_doping_per_cm3": [1e+18, 1e+19, 1e+20, 1e+21], "seebeck_coefficient_microvolt_per_K": {"300 K": [783, 584, 387, 196], "600 K": [852, 654, 456, 259], "900 K": [890, 692, 494, 296]}, "seebeck_coefficient_with_scattering_by_density_of_states_microvolt_per_K": {"300 K": [722, 523, 327, 144], "600 K": [812, 614, 416, 222], "900 K": [862, 664, 466, 270]}, "seebeck_coefficient_by_axis_microvolt_per_K": {"a": {"300 K": [784, 586, 388, 196], "600 K": [850, 652, 453, 256], "900 K": [885, 687, 488, 290]}, "c": {"300 K": [780, 582, 384, 194], "600 K": [859, 661, 463, 267], "900 K": [904, 705, 507, 310]}}, "conductivity_over_relaxation_time_1e18_per_ohm_m_s": {"300 K": [0.014, 0.14, 1.4, 13], "600 K": [0.01, 0.1, 1.0, 9.8], "900 K": [0.008, 0.08, 0.8, 7.7]}, "conductivity_over_relaxation_time_by_axis_1e18_per_ohm_m_s": {"a": {"300 K": [0.015, 0.15, 1.5, 15], "600 K": [0.011, 0.11, 1.1, 11], "900 K": [0.0084, 0.084, 0.84, 8.1]}, "c": {"300 K": [0.012, 0.12, 1.2, 11], "600 K": [0.0087, 0.087, 0.87, 8.4], "900 K": [0.0071, 0.071, 0.71, 6.9]}}, "fermi_level_below_the_valence_band_top_eV": {"300 K": [-0.17, -0.11, -0.05, 0.01], "600 K": [-0.41, -0.29, -0.17, -0.04], "900 K": [-0.66, -0.48, -0.3, -0.12]}, "conductivity_mass_in_electron_masses": {"300 K": [2.0, 2.0, 2.0, 2.1], "600 K": [2.7, 2.7, 2.7, 2.9], "900 K": [3.5, 3.5, 3.5, 3.6]}, "seebeck_mass_in_electron_masses": {"300 K": [9.4, 9.4, 9.4, 9.3], "600 K": [8.1, 8.1, 8.1, 7.9], "900 K": [7.2, 7.2, 7.2, 7.1]}, "highest_power_factor_over_relaxation_time_1e10_W_per_m_K2_s": {"300 K": 52, "600 K": 66, "900 K": 68}, "doping_at_that_power_factor_per_cm3": {"300 K": 1e+21, "600 K": 1e+21, "900 K": 1e+21}, "seebeck_coefficient_at_that_power_factor_microvolt_per_K": {"300 K": 196, "600 K": 259, "900 K": 296}, "gap_of_these_bands_eV": 6.2}, "ground_state": {"method": "r²SCAN", "program": "dft", "energy_above_hull_meV_per_atom": 56, "magnetic_order": "none"}, "notes_on_the_results": {"notes": ["The bands are r²SCAN's, corrected by a fit to HSE06's own levels at 62 k-points. Near the edges the fit misses a point that is left out of it by about 8 meV, on average.", "The bands have a gap of 6.20 eV, against a gap of 4.90 eV in r²SCAN with spin–orbit coupling.", "Within 0.3 eV of their top, the valence bands have maxima at a point near k = (0.46, −0.15, 0.19) (6 valleys), at a point near k = (0.23, −0.12, 0.24) (6 valleys, 0.13 eV lower), at a point near k = (0.15, −0.06, 1.46) (one valley, 0.17 eV lower), at a point near k = (0, 0, 0.86) (2 valleys, 0.17 eV lower) and further off at other points. Here k is in the reciprocal axes of the conventional cell. Valleys with a barrier of under 15 meV between them count as one.", "The highest power factor is sought among the dopings of 10¹⁷ to 10²¹ per cm³ that give the coefficient the carriers' own sign, and leave the Fermi level within 0.5 eV of the gap. At 300, 600 and 900 K it is still rising at one of those limits.", "The remaining notes are on the crystal's structure and ground state.", "The crystal lies 56 meV per atom above another structure of this formula, one from the Materials Project in space group P6_3cm."]}, "run_times": {"this_property": ["r²SCAN+SOC single point with band energies, 6 runs (10 atoms, 98 k-points): from 6 s (bands at 10 k-points) to 32 s (bands at 151 k-points) on 16 vCPUs, summing to 91 s.", "Gaussian-process model of a hybrid's correction to the bands, 4 runs: 2 s each on 4 vCPUs (AMD EPYC), summing to 8 s.", "HSE06+SOC single point with band energies, 3 runs (10 atoms, 50 k-points, light settings): from 35 s (bands at 16 k-points) to 99 s (bands at 20 k-points) on 16 vCPUs, summing to 3.5 min.", "BoltzTraP2, band interpolation and Boltzmann transport (10 atoms, 12 bands, 342 irreducible k-points): 8 s on 4 vCPUs (AMD EPYC).", "BoltzTraP2, band interpolation and search for valleys (10 atoms, 12 bands, 342 irreducible k-points): 3 s on 4 vCPUs (AMD EPYC).", "Together these used 82 vCPU-minutes."]}}